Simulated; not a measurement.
{"material": "amorphous SiO₂/largely crystalline HfO₂ with an oxide layer of 75% Nd and 25% Sr", "family": "dipole layers between amorphous silica and largely crystalline hafnia", "design": {"dopant": "Nd", "codopant": "Sr", "share": 25}, "added_cations_1e14_per_cm2": {"Nd": 5.44, "Sr": 1.81}, "method": "Learned potentials made this structure. NEP89 quenched the two films, and PET-MAD relaxed them, and then, with every mass set to 25 u, melted the middle of the stack at 5000 K, held it at 3200 K for 4.5 ps, cooled it to 1400 K in 9 ps and then to 100 K, and relaxed it. r²SCAN in our DFT code at 500 eV (PAW, Γ point, dipole correction) then relaxed it for up to 12 steps, towards 0.12 eV/Å. Atoms tagged 0 stayed where the potentials put them, and those tagged 2 moved as one body. The undoped stacks' and crystalline oxides' values were calculated beforehand in our DFT code, with the same PAW files. A threshold shift is the vacuum step of a blank, which is the same stack with a layer of HfO₂, less this stack's. The learned potential is poor for open 4f shells, so it melted La in place of Nd, and only the DFT relaxation tells the two apart. There Nd is trivalent, with its 4f electrons held in the core, so their levels are left out of the gap.", "check_against_measurements": "This method missed its check: for six elements, differences between mean shifts were 0.32 V off, where 0.25 was allowed and predicting no change gives 0.44. That supports a large change's direction, and not its size. The other quantities are unchecked. No measured shift was compared for Nd. Measured with Sr alone, in other stacks: the most negative of five caps of unknown dose (Kirsch et al., Applied Physics Letters, 2008), whose shifts were 0.25 to 0.6 V in size (Sivasubramani et al., VLSI Symposium 2007).", "limits": "There is no silicon channel, gate metal or fixed charge, and the layer was put at the interface by hand. The potentials have no explicit long-range electrostatics. PET-MAD's energies favour large dipoles more than r²SCAN's do, so it probably exaggerates differences between layers. The slab's free faces can set its gap. The melt's height is fixed by an assumed volume for each oxide, which the added thickness mostly repeats.", "note": "This is one small glass. Its step scatters from glass to glass by 0.6 to 1.2 V, depending on the layer, so only the mean of many is a prediction. A state's shares are as our DFT code divides it among the atoms, and another division would give other shares.", "caution": "Some of these results are doubtful; see the notes after them.", "zero_of_the_shifts": "The blank only adds HfO₂ to HfO₂, which should shift nothing, yet its vacuum step lies 0.26 ± 0.05 V from that of the stack with no layer, for an unknown cause. So the zero of these shifts is unsure by about that much, and those from the blank were mostly more negative than the measured ones.", "threshold_shift_of_all_cells_V": {"mean": -0.916, "standard_error": 0.079, "cells": 127, "mean_from_the_stack_with_no_layer": -0.652}, "r2SCAN": {"vacuum_step_hafnia_less_silica_eV": -0.603, "slab_gap_eV": 4.065, "highest_filled_state_shares": {"O": 0.96, "Si": 0.0, "Hf": 0.03, "Sr": 0.0, "Nd": 0.01}, "lowest_empty_state_shares": {"O": 0.43, "Si": 0.01, "Hf": 0.55, "Sr": 0.0, "Nd": 0.02}, "threshold_shift_V": -0.627, "largest_force_left_eV_per_angstrom": 0.105, "dopants": {"Nd": {"effective_coordination_number": 5.56, "oxygen_bond_angstrom": 2.397, "share_of_its_oxygens_on_Si": 0.39, "share_of_its_oxygens_on_Hf": 0.64}, "Sr": {"effective_coordination_number": 5.04, "oxygen_bond_angstrom": 2.553, "share_of_its_oxygens_on_Si": 0.58, "share_of_its_oxygens_on_Hf": 0.42}}, "Si_O_Si_bridges": 43, "oxygens_on_one_Si": 10, "O_O_bonds": 0}, "structure_from_the_learned_potentials": {"cell_angstrom": [10.5, 10.5, 29.0], "elements": "O Si O O Si Si O O O O O Si O Si O Si O O Si O O O O Si Si O Si O Si O Si O O O Si Si O O Si O O O Si O Si O Si Si Si O O O Si Si O O O Si O O O O O O O Si O O O O O O O O O Hf Hf O O O O O O O O Hf O O O O O O O Hf O O O O O O Hf Hf O O O O Hf O Hf Hf O O O Hf Hf O O O O Hf O O O Hf O Hf O O O Hf Hf Hf O Hf O Hf O Hf Hf Hf Hf O O Hf Sr O Sr Nd O O O Nd O O O Nd O Nd O O O Nd Nd", "tags": "1000001100100110001011011011110010101011100100010011000011100010000010102122111222221221122212122111122111111221111212211121222222222211112211111111111111111111111", "positions_angstrom": [[8.962, 9.568, 9.574], [5.124, 1.172, 6.123], [5.323, 3.706, 8.461], [8.865, 1.651, 5.826], [7.66, 2.62, 6.345], [10.136, 1.412, 6.796], [7.787, 0.926, 12.096], [3.626, 0.216, 10.388], [8.237, 4.099, 6.092], [4.528, 6.225, 8.467], [10.126, 10.194, 11.841], [8.641, 9.618, 7.953], [7.549, 8.554, 5.101], [4.036, 10.375, 11.932], [4.635, 6.212, 11.334], [0.167, 6.698, 8.487], [8.772, 8.165, 7.251], [3.753, 8.69, 8.928], [2.755, 9.919, 9.285], [9.89, 0.076, 7.674], [8.672, 3.621, 10.104], [5.194, 0.886, 12.391], [0.75, 8.021, 7.691], [10.295, 10.334, 10.217], [9.124, 0.552, 12.891], [2.434, 0.303, 7.987], [5.568, 7.556, 11.375], [6.844, 7.176, 12.222], [3.426, 5.137, 11.34], [3.395, 4.361, 9.9], [5.025, 7.752, 8.512], [9.002, 6.321, 5.282], [6.179, 1.772, 10.166], [10.246, 2.674, 7.825], [7.884, 9.652, 15.196], [6.013, 2.256, 8.658], [9.012, 9.824, 13.973], [3.163, 4.462, 7.064], [9.986, 2.975, 9.494], [2.042, 6.019, 11.352], [8.405, 8.369, 16.043], [3.552, 1.296, 5.743], [1.809, 5.321, 6.761], [6.461, 3.223, 12.427], [9.44, 5.14, 6.311], [1.423, 5.681, 8.314], [2.34, 0.419, 6.377], [0.568, 5.45, 10.995], [8.935, 7.883, 5.642], [7.305, 10.165, 7.228], [1.254, 9.628, 9.929], [7.892, 0.611, 15.923], [4.047, 4.688, 8.456], [1.264, 8.144, 6.142], [5.156, 1.198, 7.761], [0.493, 4.634, 6.041], [5.988, 7.931, 9.814], [6.421, 1.772, 11.782], [10.396, 1.467, 10.093], [9.471, 5.82, 7.788], [0.996, 1.225, 5.971], [10.416, 8.448, 5.238], [10.275, 5.29, 12.392], [2.024, 6.709, 5.895], [6.22, 2.295, 5.633], [6.49, 9.203, 6.18], [7.465, 2.416, 7.949], [5.609, 8.139, 7.036], [10.348, 6.637, 10.079], [2.268, 9.375, 5.854], [0.662, 3.943, 10.269], [5.518, 10.246, 5.446], [4.412, 4.926, 23.849], [0.971, 4.82, 20.262], [6.896, 10.175, 22.081], [8.371, 3.176, 23.468], [7.659, 6.84, 20.01], [0.626, 8.89, 20.23], [8.43, 5.162, 14.26], [1.646, 3.172, 22.082], [4.414, 8.424, 23.845], [6.893, 3.176, 22.085], [9.619, 3.184, 21.881], [4.414, 1.425, 23.846], [1.173, 3.225, 18.039], [5.781, 4.926, 22.376], [4.372, 10.177, 21.888], [6.475, 9.378, 14.453], [3.233, 1.364, 19.647], [1.646, 6.672, 22.084], [1.972, 1.42, 23.896], [9.666, 1.428, 23.834], [8.983, 3.147, 18.119], [0.533, 4.923, 22.367], [0.65, 1.252, 20.259], [7.226, 8.427, 23.896], [1.971, 4.92, 23.897], [6.363, 5.007, 20.365], [3.965, 6.437, 18.299], [3.308, 8.307, 19.791], [9.418, 10.297, 19.786], [0.536, 8.421, 22.365], [4.368, 6.678, 21.89], [6.607, 6.449, 18.321], [0.634, 7.275, 14.865], [1.876, 9.871, 17.967], [2.989, 0.014, 16.413], [4.994, 6.137, 14.453], [5.236, 4.768, 18.658], [0.536, 1.422, 22.364], [7.227, 1.424, 23.895], [8.105, 1.267, 20.11], [8.696, 8.401, 19.314], [5.028, 8.158, 18.448], [10.352, 4.769, 18.352], [1.972, 8.424, 23.896], [2.688, 0.144, 12.757], [6.895, 6.675, 22.086], [1.649, 10.173, 22.079], [4.969, 8.106, 14.627], [9.799, 0.04, 17.883], [3.724, 1.783, 15.92], [9.665, 4.928, 23.841], [7.893, 3.218, 19.832], [9.666, 8.424, 23.837], [8.372, 6.674, 23.469], [4.366, 3.181, 21.89], [9.619, 6.676, 21.88], [7.224, 4.925, 23.899], [3.117, 3.171, 23.475], [8.373, 10.174, 23.466], [5.784, 1.425, 22.374], [9.622, 10.176, 21.88], [3.119, 10.172, 23.472], [1.331, 4.097, 14.771], [10.411, 5.465, 14.623], [4.573, 9.984, 17.674], [2.058, 2.908, 19.786], [3.118, 6.671, 23.475], [5.784, 8.426, 22.374], [2.326, 10.067, 19.876], [8.838, 5.201, 19.622], [6.064, 8.226, 20.203], [2.498, 6.363, 19.73], [5.926, 1.524, 17.082], [5.456, 4.321, 16.698], [1.468, 2.47, 12.447], [10.463, 8.326, 17.281], [1.061, 0.031, 15.564], [3.27, 9.033, 15.045], [9.72, 5.584, 16.608], [7.139, 6.043, 15.998], [6.17, 2.945, 18.942], [4.619, 8.78, 12.1], [3.376, 4.086, 12.553], [7.807, 4.986, 12.006], [5.54, 7.837, 16.459], [10.032, 1.694, 16.366], [9.954, 1.732, 13.574], [1.117, 6.511, 18.348], [3.434, 4.446, 19.601], [1.12, 9.178, 13.737], [3.745, 4.121, 14.953]]}, "structure_after_r2SCAN": {"cell_angstrom": [10.5, 10.5, 29.0], "elements": "O Si O O Si Si O O O O O Si O Si O Si O O Si O O O O Si Si O Si O Si O Si O O O Si Si O O Si O O O Si O Si O Si Si Si O O O Si Si O O O Si O O O O O O O Si O O O O O O O O O Hf Hf O O O O O O O O Hf O O O O O O O Hf O O O O O O Hf Hf O O O O Hf O Hf Hf O O O Hf Hf O O O O Hf O O O Hf O Hf O O O Hf Hf Hf O Hf O Hf O Hf Hf Hf Hf O O Hf Sr O Sr Nd O O O Nd O O O Nd O Nd O O O Nd Nd", "tags": "1000001100100110001011011011110010101011100100010011000011100010000010102122111222221221122212122111122111111221111212211121222222222211112211111111111111111111111", "positions_angstrom": [[8.954, 9.55, 9.567], [5.124, 1.172, 6.123], [5.323, 3.706, 8.461], [8.865, 1.651, 5.826], [7.66, 2.62, 6.345], [10.136, 1.412, 6.796], [7.724, 0.7, 12.006], [3.596, 0.201, 10.39], [8.237, 4.099, 6.092], [4.528, 6.225, 8.467], [10.169, 10.149, 11.818], [8.641, 9.618, 7.953], [7.549, 8.554, 5.101], [3.98, 10.244, 11.917], [4.552, 6.107, 11.268], [0.167, 6.698, 8.487], [8.772, 8.165, 7.251], [3.753, 8.69, 8.928], [2.748, 9.909, 9.279], [9.89, 0.076, 7.674], [8.648, 3.568, 10.087], [5.148, 0.745, 12.383], [0.75, 8.021, 7.691], [10.298, 10.306, 10.196], [9.019, 0.31, 12.864], [2.434, 0.303, 7.987], [5.519, 7.432, 11.318], [6.741, 6.997, 12.218], [3.363, 5.003, 11.309], [3.322, 4.314, 9.835], [5.025, 7.752, 8.512], [9.002, 6.321, 5.282], [6.156, 1.704, 10.143], [10.246, 2.674, 7.825], [7.783, 9.2, 14.984], [6.013, 2.256, 8.658], [8.922, 9.441, 13.763], [3.163, 4.462, 7.064], [9.975, 2.943, 9.486], [1.986, 5.902, 11.411], [8.271, 7.872, 15.762], [3.552, 1.296, 5.743], [1.809, 5.321, 6.761], [6.455, 3.044, 12.432], [9.44, 5.14, 6.311], [1.423, 5.681, 8.314], [2.34, 0.419, 6.377], [0.515, 5.387, 10.966], [8.935, 7.883, 5.642], [7.305, 10.165, 7.228], [1.242, 9.591, 9.888], [7.816, 0.139, 15.741], [4.047, 4.688, 8.456], [1.264, 8.144, 6.142], [5.156, 1.198, 7.761], [0.493, 4.634, 6.041], [6.003, 7.872, 9.8], [6.381, 1.613, 11.762], [10.381, 1.435, 10.083], [9.471, 5.82, 7.788], [0.996, 1.225, 5.971], [10.416, 8.448, 5.238], [10.136, 5.211, 12.295], [2.024, 6.709, 5.895], [6.22, 2.295, 5.633], [6.49, 9.203, 6.18], [7.465, 2.416, 7.949], [5.609, 8.139, 7.036], [10.369, 6.643, 10.076], [2.268, 9.375, 5.854], [0.639, 3.911, 10.214], [5.518, 10.246, 5.446], [4.279, 4.365, 23.513], [0.841, 4.272, 19.936], [6.763, 9.614, 21.746], [8.238, 2.615, 23.132], [7.533, 6.277, 19.706], [0.476, 8.341, 19.881], [8.345, 4.814, 14.09], [1.514, 2.611, 21.747], [4.281, 7.863, 23.51], [6.76, 2.616, 21.75], [9.486, 2.623, 21.545], [4.282, 0.864, 23.51], [0.956, 2.676, 17.725], [5.648, 4.365, 22.04], [4.239, 9.616, 21.553], [6.34, 9.033, 14.276], [3.061, 0.821, 19.2], [1.514, 6.111, 21.749], [1.839, 0.859, 23.56], [9.533, 0.866, 23.499], [8.792, 2.672, 17.776], [0.4, 4.362, 22.032], [0.528, 0.694, 19.935], [7.093, 7.866, 23.561], [1.838, 4.359, 23.562], [6.225, 4.454, 20.048], [3.864, 5.927, 18.0], [3.175, 7.778, 19.498], [9.254, 9.707, 19.46], [0.403, 7.86, 22.03], [4.235, 6.117, 21.554], [6.494, 5.893, 18.031], [0.494, 6.994, 14.736], [1.766, 9.228, 17.599], [2.887, -0.414, 16.138], [4.941, 5.72, 14.255], [5.115, 4.238, 18.349], [0.404, 0.861, 22.029], [7.094, 0.864, 23.56], [7.972, 0.717, 19.759], [8.573, 7.813, 18.966], [4.888, 7.679, 18.173], [10.198, 4.268, 18.091], [1.839, 7.862, 23.56], [2.612, -0.068, 12.716], [6.762, 6.114, 21.75], [1.516, 9.612, 21.744], [4.886, 7.694, 14.394], [9.721, -0.525, 17.604], [3.608, 1.384, 15.639], [9.532, 4.367, 23.506], [7.738, 2.663, 19.515], [9.534, 7.863, 23.501], [8.239, 6.113, 23.134], [4.234, 2.62, 21.555], [9.486, 6.115, 21.545], [7.092, 4.364, 23.563], [2.984, 2.61, 23.139], [8.24, 9.613, 23.13], [5.651, 0.864, 22.038], [9.489, 9.615, 21.545], [2.986, 9.61, 23.136], [1.268, 3.838, 14.539], [10.301, 5.173, 14.489], [4.449, 9.513, 17.399], [1.9, 2.355, 19.446], [2.986, 6.11, 23.139], [5.652, 7.865, 22.038], [2.16, 9.524, 19.503], [8.71, 4.628, 19.388], [5.961, 7.698, 19.893], [2.385, 5.824, 19.409], [5.816, 1.058, 16.739], [5.395, 3.832, 16.394], [1.324, 2.219, 12.505], [10.332, 7.767, 17.023], [0.999, -0.274, 15.279], [3.162, 8.604, 14.768], [9.541, 5.235, 16.428], [6.983, 5.617, 15.771], [6.006, 2.398, 18.65], [4.554, 8.645, 11.995], [3.325, 3.851, 12.421], [7.72, 4.834, 11.941], [5.461, 7.403, 16.214], [9.87, 1.207, 16.179], [9.739, 1.494, 13.657], [1.016, 5.968, 18.038], [3.283, 3.889, 19.222], [1.038, 8.869, 13.557], [3.694, 3.727, 14.753]]}, "notes_on_the_results": {"known_limit": "Where our DFT code holds a lanthanide's 4f shell in the core, it uses pslibrary's PAW files with an added f projector. That projector was set by agreement with VASP, so a repeat in VASP isn't wholly independent. "}, "run_times": ["melt and quench of 2 cells with the learned potential PET-MAD, 64 runs (163 atoms): 2,033 to 6,012 s each on 4 vCPUs (AMD EPYC, Intel Xeon).", "r²SCAN relaxation in our DFT code, 127 runs (163 atoms): 137 to 803 s each on 16 vCPUs (AMD EPYC, Intel Xeon).", "HSE06 single point in our DFT code, 4 runs (163 atoms): 498 to 912 s each on 16 vCPUs (AMD EPYC, Intel Xeon)."]}